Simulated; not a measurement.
{"formula": "Bi2MnTe4", "space_group": "R-3m", "property": "band gap and magnetic moments under pressure", "method": {"name": "r²SCAN+rVV10, from cells of slightly less and more volume with the shape and atoms relaxed, at 0 K", "program": "dft", "known_error": "In our tests of r²SCAN on nine mostly stiff crystals without moments, the gap's dE/d ln V was on average 1.0 eV from the measured one and its dE/dP 7 meV per GPa, though a soft crystal's error per GPa can be many times that, and those tests say nothing of a magnet's slopes."}, "notes": ["Its molecules, chains or layers are only weakly bound to one another, so the modulus, and any slope per GPa, is rough.", "The remaining notes are on the crystal's structure and ground state.", "Without spin–orbit coupling, the gap in r²SCAN+rVV10 of a compound of Pb, Bi or Po can be far wider than the real one, as it is in PbTe and Bi₂Te₃.", "With spin–orbit coupling a gap in r²SCAN+rVV10 is usually too narrow, so it needn't be nearer the real one than the gap without.", "r²SCAN+rVV10 can choose the wrong magnetic order, or give one to a crystal that really has none."], "caution": "Some of these results are doubtful; see the notes after them.", "values": {"gap_slope_with_pressure_meV_per_GPa": -165, "gap_slope_with_log_volume_eV": 5.13, "least_direct_gap_slope_with_log_volume_eV": 3.46, "log_moment_slope_with_log_volume": 0.09, "hydrostatic_bulk_modulus_GPa": 31.1}, "structure": {"cell": {"a": 4.314, "c": 41.632}, "sites": [["Bi", "6c", 0, 0, 0.4218], ["Mn", "3a", 0, 0, 0], ["Te", "6c", 0, 0, 0.1301], ["Te", "6c", 0, 0, 0.2962]], "relaxed_in": "r²SCAN+rVV10", "starting_structure": "a measured one from the Crystallography Open Database"}, "ground_state": {"method": "r²SCAN+rVV10", "program": "dft", "energy_above_hull_meV_per_atom": 12, "band_gap_eV": 0.91, "band_gap_with_spin_orbit_eV": 0.0, "magnetic_order": "antiferromagnetic"}, "notes_on_the_results": {"notes": ["With 2% less and more volume (steps of 0.02 in ln V), and the shape and atoms relaxed, in the same magnetic order, the pressure changes by +0.69 and −0.56 GPa, which is a bulk modulus of 31.1 GPa. Each 1% of volume changes a by 0.20% and c by 0.60%.", "The r²SCAN+rVV10 gap changes by −99 meV when squeezed and by +106 meV when stretched, so dE/d ln V is 5.13 eV and dE/dP is −165.1 meV per GPa.", "The least direct gap changes by −69 meV when squeezed and by +70 meV when stretched, so its dE/d ln V is 3.46 eV and its dE/dP is −111.4 meV per GPa.", "The integral of the spin density's size, which is 0.72 μB per atom, changes by −0.19% when squeezed and by +0.16% when stretched, so d ln m/d ln V is 0.09.", "Spin–orbit coupling closes the gap in r²SCAN+rVV10, so these values, which leave it out, may be far off."]}, "run_times": {"this_property": ["r²SCAN+rVV10 relaxation in a fixed cell, 7 runs (14 atoms, 100 k-points, spin-polarised): from 14 s (2 steps) to 21 s (4 steps) on 16 vCPUs (AMD EPYC), summing to 1.9 min.", "r²SCAN+rVV10 single point with band energies, 3 runs (14 atoms, 100 k-points, bands at 16 k-points, spin-polarised): 10 to 39 s each on 16 vCPUs, summing to 62 s.", "Together these used 47 vCPU-minutes."]}}